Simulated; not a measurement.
{"material": "amorphous SiO₂/largely crystalline HfO₂ with an oxide layer of P, at 3.6×10¹⁴ cations/cm²", "family": "thinner and thicker dipole layers between amorphous silica and largely crystalline hafnia", "design": {"dopant": "P", "codopant": null, "share": 50, "cations": 4}, "added_cations_1e14_per_cm2": {"P": 3.63}, "method": "Learned potentials made this structure. NEP89 quenched the two films, and PET-MAD relaxed them, and then, with every mass set to 25 u, melted the middle of the stack at 5000 K, held it at 3200 K for 4.5 ps, cooled it to 1400 K in 9 ps and then to 100 K, and relaxed it. r²SCAN at 500 eV (PAW, Γ point, dipole correction) then relaxed it for up to 12 steps, towards 0.12 eV/Å. Atoms tagged 0 stayed where the potentials put them, and those tagged 2 moved as one body. The undoped stacks' and crystalline oxides' values were calculated beforehand in the DFT code, with the same PAW files. A threshold shift is the vacuum step of a blank, which is the same stack with a layer of HfO₂, less this stack's. In trials with P alone, at eight cations a cell, no chain of bonds joined the silica to the hafnia in 3 of 16 cells. The shift of such a cell is that of two separate faces with the oxide between them, and not of a bonded gate stack. The blank's layer has as many cations as this one. What HSE06 adds to the blank is taken from a blank with eight. No cell was tested for whether bonds still join the silica to the hafnia.", "check_against_measurements": "At this dose the method failed its check. With La, Al and Y, mean shifts from the blank were 0.165 V off, where predicting no shift gives 0.166, though the three came out in the measured order. From the stack with no layer, which wasn't the check's zero, they were 0.05 V off. The measured values were interpolated or scaled from other doses, and the other elements and quantities are unchecked at this one. No measured shift was compared for P.", "limits": "There is no silicon channel, gate metal or fixed charge, and the layer was put at the interface by hand. The potentials have no explicit long-range electrostatics. PET-MAD's energies favour large dipoles more than r²SCAN's do, so it probably exaggerates differences between layers. The slab's free faces can set its gap. The melt's height is fixed by an assumed volume for each oxide, which the added thickness mostly repeats.", "note": "This is one small glass. Its step scatters from glass to glass by 0.6 to 1.2 V, depending on the layer, so only the mean of many is a prediction. A state's shares are as the DFT code divides it among the atoms, and another division would give other shares.", "zero_of_the_shifts": "The blank only adds HfO₂ to HfO₂, which should shift nothing, yet its vacuum step lies 0.21 ± 0.05 V from that of the stack with no layer, for an unknown cause. So the zero of these shifts is unsure by about that much, and those from the blank were mostly more negative than the measured ones.", "threshold_shift_of_all_cells_V": {"mean": -0.43, "standard_error": 0.091, "cells": 123, "mean_from_the_stack_with_no_layer": -0.207}, "r2SCAN": {"vacuum_step_hafnia_less_silica_eV": -0.625, "slab_gap_eV": 3.781, "highest_filled_state_shares": {"O": 0.96, "Si": 0.0, "Hf": 0.04, "P": 0.0}, "lowest_empty_state_shares": {"O": 0.45, "Si": 0.0, "Hf": 0.55, "P": 0.0}, "threshold_shift_V": -0.295, "largest_force_left_eV_per_angstrom": 0.1, "dopants": {"P": {"effective_coordination_number": 3.97, "oxygen_bond_angstrom": 1.538, "share_of_its_oxygens_on_Si": 0.19, "share_of_its_oxygens_on_Hf": 0.81}}, "Si_O_Si_bridges": 46, "oxygens_on_one_Si": 4, "O_O_bonds": 0}, "structure_from_the_learned_potentials": {"cell_angstrom": [10.5, 10.5, 29.0], "elements": "O Si O Si O O O O O O Si O Si O O O O Si O Si O O O Si O O Si O O O O Si Si Si O O Si O Si O O O O O O O Si Si Si O Si O Si Si O Si O O O O Si O Si Si O O O O O O Si O O Hf O O Hf Hf Hf Hf O Hf O O Hf O Hf Hf Hf Hf O Hf O O O Hf O O Hf Hf O O O O O O O O O O O Hf Hf O O O O O Hf O Hf Hf O Hf Hf O O O Hf O O O O O O O Hf O O O O O O O O P O O P O O O O P O O P O", "tags": "01110011101001001010010001100110000011100011000111010000011110111111101121121222211212222111122112211222212212121121222121121112222112111112121111111111111111", "positions_angstrom": [[3.092, 1.121, 7.848], [0.709, 8.443, 11.783], [5.154, 5.972, 10.217], [6.256, 9.029, 11.154], [2.183, 6.984, 6.057], [3.866, 6.94, 8.097], [1.652, 2.045, 9.993], [10.452, 8.172, 10.373], [3.272, 0.622, 11.65], [9.058, 6.115, 8.766], [3.166, 9.704, 10.853], [5.565, 9.463, 7.69], [1.804, 0.98, 8.813], [10.274, 5.849, 10.857], [3.583, 2.873, 6.034], [0.832, 9.074, 6.695], [9.523, 3.405, 10.587], [8.568, 6.41, 7.256], [2.242, 10.05, 9.553], [7.041, 9.083, 8.251], [3.903, 4.361, 8.331], [0.451, 7.36, 13.023], [1.005, 6.893, 8.368], [4.42, 4.039, 6.817], [9.868, 6.897, 6.366], [6.636, 7.476, 11.655], [7.374, 1.415, 11.948], [9.535, 0.22, 5.687], [8.294, 2.97, 8.316], [1.064, 1.722, 12.515], [4.677, 9.117, 10.764], [8.001, 0.454, 6.22], [0.483, 0.132, 6.422], [3.167, 1.306, 6.243], [6.786, 10.088, 5.482], [8.024, 4.979, 6.633], [2.552, 4.73, 11.638], [6.338, 5.062, 12.61], [7.42, 4.133, 13.419], [7.524, 7.674, 7.497], [7.779, 2.079, 6.041], [0.487, 0.898, 7.869], [7.162, 9.076, 9.824], [8.928, 4.513, 12.88], [7.997, 10.326, 7.749], [5.934, 3.531, 7.023], [3.774, 6.914, 6.453], [8.05, 3.395, 9.896], [2.314, 1.92, 11.489], [2.312, 8.56, 11.637], [7.532, 3.424, 6.965], [3.329, 5.652, 12.669], [3.947, 5.738, 9.204], [5.308, 9.598, 6.092], [4.627, 8.132, 5.741], [0.841, 7.464, 6.844], [4.285, 0.281, 5.675], [7.1, 2.228, 10.556], [6.64, 10.42, 11.996], [0.126, 9.787, 12.377], [10.278, 0.788, 12.743], [4.343, 5.45, 5.989], [10.354, 6.752, 9.543], [6.426, 5.878, 11.194], [7.391, 4.866, 10.298], [1.056, 4.341, 12.204], [3.22, 3.238, 11.638], [2.64, 5.494, 10.194], [8.963, 1.146, 11.924], [1.712, 0.873, 5.61], [10.037, 4.494, 11.675], [7.12, 2.539, 13.153], [3.733, 3.058, 21.511], [6.655, 6.678, 19.061], [6.065, 0.708, 15.855], [8.933, 8.305, 23.466], [7.192, 1.032, 17.662], [10.23, 3.053, 23.094], [2.319, 8.306, 21.993], [4.982, 3.054, 23.096], [6.454, 10.054, 21.704], [3.77, 3.256, 16.63], [2.882, 7.106, 17.468], [8.982, 6.553, 21.508], [9.335, 9.516, 19.444], [8.933, 1.307, 23.466], [10.23, 6.553, 23.094], [10.231, 10.053, 23.095], [7.567, 1.304, 21.99], [3.871, 5.455, 14.524], [7.57, 5.009, 19.859], [6.205, 3.34, 19.337], [2.587, 8.298, 19.965], [8.982, 10.053, 21.509], [3.684, 8.307, 23.469], [0.68, 4.476, 16.516], [3.603, 1.241, 16.231], [3.684, 4.81, 23.47], [2.318, 4.807, 21.994], [3.486, 6.539, 19.306], [8.183, 9.857, 17.975], [0.874, 4.804, 23.516], [3.684, 1.307, 23.468], [8.934, 4.806, 23.467], [1.205, 6.556, 21.705], [1.885, 5.325, 19.782], [8.984, 3.054, 21.508], [6.127, 8.303, 23.514], [5.095, 10.495, 17.898], [6.455, 3.053, 21.705], [8.743, 1.395, 16.386], [4.981, 10.053, 23.095], [1.499, 1.173, 18.258], [7.758, 8.126, 19.929], [6.126, 1.304, 23.517], [1.795, 3.029, 17.501], [1.204, 3.054, 21.707], [1.205, 10.056, 21.706], [7.568, 4.804, 21.99], [4.593, 2.789, 18.353], [2.317, 1.305, 21.994], [2.43, 8.58, 16.379], [2.447, 7.187, 14.634], [7.567, 8.304, 21.991], [3.831, 9.788, 19.451], [2.578, 4.9, 16.036], [6.975, 1.422, 19.756], [3.733, 10.055, 21.51], [4.981, 6.553, 23.094], [6.454, 6.554, 21.704], [3.733, 6.557, 21.51], [2.43, 9.871, 17.888], [5.105, 5.349, 19.299], [0.876, 8.304, 23.518], [7.255, 3.028, 17.776], [4.192, 9.398, 15.76], [10.457, 6.074, 19.748], [5.046, 7.995, 19.205], [10.389, 0.692, 19.165], [0.876, 1.303, 23.518], [5.62, 6.452, 14.984], [6.126, 4.803, 23.516], [10.462, 7.886, 19.176], [2.726, 1.024, 19.833], [9.844, 0.823, 14.291], [6.393, 5.526, 15.951], [4.237, 3.577, 14.646], [10.189, 5.208, 18.03], [10.048, 1.475, 15.678], [10.401, 2.964, 15.446], [0.577, 8.398, 15.409], [5.323, 4.701, 16.647], [7.336, 4.629, 15.021], [0.887, 7.187, 14.509], [0.685, 0.727, 16.351], [7.15, 6.3, 17.041], [4.731, 0.205, 16.373], [0.262, 5.908, 15.019]]}, "structure_after_r2SCAN": {"cell_angstrom": [10.5, 10.5, 29.0], "elements": "O Si O Si O O O O O O Si O Si O O O O Si O Si O O O Si O O Si O O O O Si Si Si O O Si O Si O O O O O O O Si Si Si O Si O Si Si O Si O O O O Si O Si Si O O O O O O Si O O Hf O O Hf Hf Hf Hf O Hf O O Hf O Hf Hf Hf Hf O Hf O O O Hf O O Hf Hf O O O O O O O O O O O Hf Hf O O O O O Hf O Hf Hf O Hf Hf O O O Hf O O O O O O O Hf O O O O O O O O P O O P O O O O P O O P O", "tags": "01110011101001001010010001100110000011100011000111010000011110111111101121121222211212222111122112211222212212121121222121121112222112111112121111111111111111", "positions_angstrom": [[3.092, 1.121, 7.848], [0.787, 8.319, 11.797], [5.208, 5.915, 10.17], [6.272, 8.964, 11.142], [2.183, 6.984, 6.057], [3.866, 6.94, 8.097], [1.647, 2.0, 10.02], [10.419, 8.081, 10.443], [3.236, 0.5, 11.656], [9.058, 6.115, 8.766], [3.178, 9.62, 10.795], [5.565, 9.463, 7.69], [1.804, 0.98, 8.813], [10.379, 5.71, 10.778], [3.583, 2.873, 6.034], [0.832, 9.074, 6.695], [9.566, 3.294, 10.598], [8.568, 6.41, 7.256], [2.248, 10.022, 9.512], [7.041, 9.083, 8.251], [3.903, 4.361, 8.331], [0.586, 7.215, 13.024], [1.005, 6.893, 8.368], [4.42, 4.039, 6.817], [9.868, 6.897, 6.366], [6.649, 7.408, 11.631], [7.453, 1.301, 11.943], [9.535, 0.22, 5.687], [8.294, 2.97, 8.316], [1.077, 1.667, 12.533], [4.707, 9.076, 10.703], [8.001, 0.454, 6.22], [0.483, 0.132, 6.422], [3.167, 1.306, 6.243], [6.786, 10.088, 5.482], [8.024, 4.979, 6.633], [2.642, 4.632, 11.642], [6.418, 4.975, 12.595], [7.522, 4.048, 13.388], [7.524, 7.674, 7.497], [7.779, 2.079, 6.041], [0.487, 0.898, 7.869], [7.186, 9.036, 9.817], [9.021, 4.456, 12.854], [7.997, 10.326, 7.749], [5.934, 3.531, 7.023], [3.774, 6.914, 6.453], [8.092, 3.319, 9.911], [2.328, 1.834, 11.507], [2.372, 8.4, 11.509], [7.532, 3.424, 6.965], [3.47, 5.49, 12.683], [3.947, 5.738, 9.204], [5.308, 9.598, 6.092], [4.627, 8.132, 5.741], [0.841, 7.464, 6.844], [4.285, 0.281, 5.675], [7.18, 2.114, 10.549], [6.658, 10.34, 11.998], [0.321, 9.682, 12.444], [10.347, 0.659, 12.77], [4.343, 5.45, 5.989], [10.367, 6.705, 9.545], [6.459, 5.805, 11.179], [7.435, 4.787, 10.297], [1.14, 4.26, 12.198], [3.28, 3.126, 11.606], [2.685, 5.458, 10.224], [9.025, 0.936, 11.926], [1.712, 0.873, 5.61], [10.127, 4.397, 11.653], [7.247, 2.45, 13.128], [3.992, 2.871, 21.485], [6.886, 6.498, 19.056], [6.292, 0.534, 15.819], [9.192, 8.117, 23.44], [7.397, 0.873, 17.652], [10.489, 2.866, 23.068], [2.578, 8.118, 21.967], [5.241, 2.866, 23.069], [6.713, 9.866, 21.677], [3.94, 3.088, 16.598], [3.122, 6.979, 17.424], [9.242, 6.365, 21.482], [9.552, 9.337, 19.4], [9.192, 1.119, 23.439], [10.489, 6.366, 23.067], [10.49, 9.865, 23.068], [7.826, 1.116, 21.964], [4.047, 5.314, 14.538], [7.785, 4.817, 19.838], [6.392, 3.176, 19.328], [2.824, 8.123, 19.933], [9.241, 9.865, 21.482], [3.943, 8.119, 23.443], [0.871, 4.311, 16.5], [3.829, 1.074, 16.201], [3.943, 4.623, 23.444], [2.577, 4.619, 21.968], [3.721, 6.375, 19.264], [8.386, 9.683, 17.949], [1.133, 4.616, 23.49], [3.943, 1.12, 23.442], [9.193, 4.618, 23.44], [1.464, 6.368, 21.679], [2.138, 5.164, 19.743], [9.243, 2.867, 21.481], [6.386, 8.116, 23.488], [5.312, 10.326, 17.862], [6.714, 2.866, 21.679], [9.02, 1.298, 16.499], [5.24, 9.866, 23.069], [1.714, 0.994, 18.243], [8.02, 7.934, 19.905], [6.385, 1.116, 23.49], [1.978, 2.857, 17.476], [1.464, 2.867, 21.68], [1.464, 9.868, 21.68], [7.827, 4.616, 21.964], [4.776, 2.643, 18.315], [2.576, 1.118, 21.968], [2.629, 8.445, 16.345], [2.611, 7.04, 14.596], [7.826, 8.117, 21.964], [4.064, 9.607, 19.426], [2.753, 4.76, 16.038], [7.173, 1.238, 19.715], [3.992, 9.868, 21.484], [5.24, 6.366, 23.068], [6.713, 6.366, 21.677], [3.992, 6.369, 21.484], [2.657, 9.705, 17.862], [5.332, 5.181, 19.26], [1.135, 8.117, 23.492], [7.391, 2.881, 17.74], [4.406, 9.235, 15.726], [10.71, 5.93, 19.74], [5.29, 7.827, 19.197], [10.604, 0.519, 19.136], [1.135, 1.116, 23.492], [5.798, 6.378, 14.957], [6.385, 4.615, 23.49], [10.715, 7.733, 19.148], [2.945, 0.839, 19.808], [9.908, 0.682, 14.317], [6.54, 5.429, 15.918], [4.366, 3.428, 14.6], [10.429, 5.064, 18.03], [10.262, 1.333, 15.679], [10.628, 2.808, 15.394], [0.745, 8.246, 15.405], [5.431, 4.619, 16.569], [7.462, 4.513, 14.989], [1.051, 7.039, 14.506], [0.925, 0.566, 16.29], [7.323, 6.147, 17.021], [4.955, 0.039, 16.337], [0.437, 5.755, 15.015]]}, "run_times": ["melt and quench of 2 cells with the learned potential PET-MAD, 64 runs (158 atoms): 2,179 to 6,415 s each on 4 vCPUs (AMD EPYC, Intel Xeon).", "r²SCAN relaxation, 128 runs (158 atoms): 103 to 735 s each on 16 vCPUs (AMD EPYC, Intel Xeon).", "HSE06 single point, 4 runs (158 atoms): 361 to 470 s each on 16 vCPUs (AMD EPYC)."]}